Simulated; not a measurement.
{"formula": "V3Cr4Mn", "space_group": "P4/mmm", "property": "electric field gradients and quadrupole couplings", "method": {"name": "r²SCAN", "program": "dft", "known_error": "In our tests on 74 crystals, none a known magnet or with a U, 83 quadrupole couplings lay typically 10% from the measured ones, but small ones can be far off, and in four salts with nearly degenerate d orbitals Fe's Mössbauer splittings were mostly 1.6 to 3 times too large."}, "notes": ["The gradients are for atoms at rest. Vzz is the tensor's principal value of largest size. A coupling is the size of eQVzz/h, for the isotope's tabulated quadrupole moment Q (Stone, IAEA, INDC(NDS)-0833, 2021). A site's number counts its element's sites in the structure's order.", "The gradients are those of the magnetic state, whose order, uneven filling of the orbitals or slight distortion can give a site a gradient or an asymmetry that the structure's symmetry forbids. Where it makes a site's atoms differ, the largest is given. An NQR line leaves out the hyperfine field of that order, which would split it.", "The remaining notes are on the crystal's structure and ground state.", "r²SCAN puts the magnetic metals Cr, Fe and Co too low in energy beside many of their compounds, so one that has been made can seem unstable, most of all where that element is among its competing phases.", "r²SCAN can give a metal moments that are too large, or that the real one lacks, and can choose the wrong order."], "caution": "Some of these results are doubtful; see the notes after them.", "values": {"sites": {"V1": {"Vzz_1e21_V_per_m2": -0.05, "asymmetry": 0.0, "Vzz_axis": "along c", "isotope": "51V", "quadrupole_coupling_size_MHz": 0.067, "highest_NQR_line_MHz": 0.014}, "V2": {"Vzz_1e21_V_per_m2": 1.18, "asymmetry": 0.0, "Vzz_axis": "along c", "isotope": "51V", "quadrupole_coupling_size_MHz": 1.48, "highest_NQR_line_MHz": 0.317}, "Cr1": {"Vzz_1e21_V_per_m2": 0.22, "asymmetry": 0.0, "isotope": "53Cr", "quadrupole_coupling_size_MHz": 0.803, "highest_NQR_line_MHz": 0.402}, "Cr2": {"Vzz_1e21_V_per_m2": 0.27, "asymmetry": 0.0, "isotope": "53Cr", "quadrupole_coupling_size_MHz": 0.98, "highest_NQR_line_MHz": 0.49}, "Mn": {"Vzz_1e21_V_per_m2": -2.3, "asymmetry": 0.0, "isotope": "55Mn", "quadrupole_coupling_size_MHz": 18.4, "highest_NQR_line_MHz": 5.52}}}, "structure": {"cell": {"a": 2.96, "c": 11.823}, "sites": [["V", "1a", 0, 0, 0], ["V", "2g", 0, 0, 0.2469], ["Cr", "2h", 0.5, 0.5, 0.1252], ["Cr", "2h", 0.5, 0.5, 0.3736], ["Mn", "1b", 0, 0, 0.5]], "relaxed_in": "r²SCAN", "starting_structure": "a calculated one from the Alexandria database"}, "ground_state": {"method": "r²SCAN", "program": "dft", "energy_above_hull_meV_per_atom": 49, "magnetic_order": "ferrimagnetic"}, "notes_on_the_results": {"notes": ["At V1, a coarser mesh of k-points changes the gradient by 14%.", "By Löwdin's projections, V1's d orbitals hold 3.92 electrons, and dxy + dx²−y² − (dxz + dyz)/2 − dz² is +0.01, with z along the axis of Vzz; V2's d orbitals hold 3.94 electrons, and dxy + dx²−y² − (dxz + dyz)/2 − dz² is 0.00, with z along the axis of Vzz. These counts move charge from anions to cations, so they compare only between sites with like neighbours, and to about 0.03 electron. A positive imbalance makes Vzz more positive, but uneven p orbitals, which aren't counted, often outweigh it.", "At Cr1, Cr2 and Mn, a coarser mesh of k-points may change the gradient by up to a quarter, or by 0.04 × 10²¹ V/m² where it is small."]}, "run_times": {"this_property": ["r²SCAN single point with electric field gradients, 2 runs (8 atoms, spin-polarised): 32 s (1,800 k-points) and 1.7 min (3,920 k-points) on 16 vCPUs.", "r²SCAN single point (8 atoms, 1,152 k-points, spin-polarised): 2.5 min on 4 vCPUs (Intel Xeon).", "Together these used 46 vCPU-minutes."]}}